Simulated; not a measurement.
{"formula": "C4H10K2O12P4Zn2", "space_group": "P-1", "property": "effective masses", "method": {"name": "r²SCAN+rVV10 without spin–orbit coupling or phonons, as the bare bands' conductivity masses, averaged over each edge's carriers at 300 K", "program": "The DFT code and BoltzTraP2 26.3.1", "known_error": "We have no test on bands as narrow as its holes', whose masses depend strongly on the functional, and whose real carriers often hop as small polarons, while in our tests the electrons' masses of 12 semiconductors were 8% off HSE06's."}, "notes": ["A carrier's mass is the harmonic mean over directions.", "The distance to the next band is the least at one k-point, among the states within 0.1 eV of the edge.", "A density-of-states mass gives the effective density of states at 300 K, and can lie under the conductivity mass where a band isn't parabolic.", "The remaining notes are on the crystal's structure and ground state.", "The gap in r²SCAN+rVV10 is typically 20 to 30% too narrow, by our tests."], "structure": {"cell": {"a": 8.146, "b": 9.09, "c": 10.141, "alpha": 88.69, "beta": 81.85, "gamma": 88.61}, "sites": [["K", "2i", 0.2406, 0.4303, 0.4112], ["K", "2i", 0.2438, 0.0605, 0.9143], ["Zn", "2i", 0.2376, 0.7915, 0.1642], ["Zn", "2i", 0.257, 0.7, 0.665], ["H", "2i", 0.0736, 0.3674, 0.0715], ["H", "2i", 0.0924, 0.1205, 0.5628], ["H", "2i", 0.123, 0.881, 0.4379], ["H", "2i", 0.1375, 0.6049, 0.9394], ["H", "2i", 0.2696, 0.2874, 0.6972], ["H", "2i", 0.2933, 0.1712, 0.1978], ["H", "2i", 0.3276, 0.4764, 0.0807], ["H", "2i", 0.352, 0.0411, 0.4255], ["H", "2i", 0.4006, 0.393, 0.9271], ["H", "2i", 0.4389, 0.9558, 0.6455], ["C", "2i", 0.0127, 0.9521, 0.438], ["C", "2i", 0.0219, 0.5474, 0.9368], ["C", "2i", 0.4393, 0.4372, 0.0171], ["C", "2i", 0.4738, 0.9902, 0.4315], ["P", "2i", 0.0304, 0.0614, 0.2858], ["P", "2i", 0.0432, 0.4408, 0.7875], ["P", "2i", 0.4717, 0.8009, 0.3836], ["P", "2i", 0.4747, 0.7129, 0.8943], ["O", "2i", 0.0868, 0.9596, 0.1673], ["O", "2i", 0.1046, 0.5394, 0.666], ["O", "2i", 0.1295, 0.6133, 0.2297], ["O", "2i", 0.1447, 0.8792, 0.7275], ["O", "2i", 0.155, 0.1824, 0.2939], ["O", "2i", 0.166, 0.3143, 0.8051], ["O", "2i", 0.3167, 0.7735, 0.9742], ["O", "2i", 0.3422, 0.7151, 0.4755], ["O", "2i", 0.3526, 0.2635, 0.6039], ["O", "2i", 0.3961, 0.1612, 0.12], ["O", "2i", 0.4435, 0.8012, 0.238], ["O", "2i", 0.4484, 0.6589, 0.7573]], "relaxed_in": "r²SCAN+rVV10", "starting_structure": "a measured one from the Crystallography Open Database"}, "values": {"electron_mass_mₑ": 0.72, "electron_masses_by_direction_mₑ": {"at 21° from the normal to the bc plane": 0.6, "at 17° from [11−1]": 0.77, "at 14° from [011]": 0.84}, "electron_density_of_states_mass_mₑ": 0.72, "effective_density_of_conduction_states_at_300_K_per_cm3": 1.5e+19, "conduction_bottom_at": "Γ", "distance_to_the_next_conduction_band_eV": 0.8, "hole_mass_mₑ": 11, "hole_masses_by_direction_mₑ": {"at 18° from [1−11]": 7.3, "at 22° from [011]": 11, "at 15° from the normal to the bc plane": 25}, "hole_density_of_states_mass_mₑ": 7.2, "effective_density_of_valence_states_at_300_K_per_cm3": 4.9e+20, "valence_top_at": "Γ", "distance_to_the_next_valence_band_eV": 0.0}, "ground_state": {"method": "r²SCAN+rVV10", "program": "dft", "energy_above_hull_meV_per_atom": 26, "magnetic_order": "none"}, "run_times": {"this_property": ["r²SCAN+rVV10 single point with band energies, 5 runs (68 atoms, 18 k-points): from 32 s (bands at 37 k-points) to 1.9 min (bands at 320 k-points) on 16 vCPUs (AMD EPYC), summing to 6.7 min.", "BoltzTraP2, band interpolation and Boltzmann transport (68 atoms, 12 bands, 522 irreducible k-points): 5 s on 4 vCPUs (AMD EPYC).", "Together these used 1.8 vCPU-hours."]}}